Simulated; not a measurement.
{"formula": "La3Co4Zn2", "space_group": "C2/m", "property": "plasma frequency and Fermi velocity", "method": {"name": "r²SCAN", "program": "The DFT code and BoltzTraP2 26.3.1", "known_error": "In our tests on 28 metals, its plasma frequencies missed the measured ones by 13% in the median and were mostly too high, most of all in the magnets Fe and FeSn, at 1.7 and 2.6 times the measured."}, "notes": ["BoltzTraP2 interpolated the bands from 1326 irreducible k-points. The sums over the Fermi surface are at 300 K, without spin–orbit coupling. The plasma frequency is Drude's, unscreened. All electrons are taken to have one mean free path λ, which isn't calculated. Correlations that make electrons heavier are left out.", "These are the figures of the magnetic order that is given, and can change much with that order.", "The remaining notes are on the crystal's structure and ground state.", "r²SCAN puts the magnetic metals Cr, Fe and Co too low in energy beside many of their compounds, so one that has been made can seem unstable, most of all where that element is among its competing phases.", "r²SCAN can give a metal moments that are too large, or that the real one lacks, and can choose the wrong order."], "structure": {"cell": {"a": 10.511, "b": 4.326, "c": 8.066, "beta": 102.53}, "sites": [["La", "2a", 0, 0, 0], ["La", "4i", 0.372, 0, 0.6185], ["Co", "4i", 0.0751, 0, 0.6335], ["Co", "4i", 0.234, 0, 0.9135], ["Zn", "4i", 0.3299, 0, 0.2193]], "relaxed_in": "r²SCAN", "starting_structure": "a calculated one from the Alexandria database"}, "values": {"plasma_frequency_eV": 2.08, "rms_fermi_velocity_1e5_m_per_s": 2.37, "resistivity_times_mean_free_path_1e-16_ohm_m2": 29.8, "lowest_plasma_frequency_eV": 1.27, "highest_plasma_frequency_eV": 2.9, "resistivity_times_mean_free_path_along_best_axis_1e-16_ohm_m2": 16.0, "resistivity_times_mean_free_path_along_worst_axis_1e-16_ohm_m2": 64.0}, "ground_state": {"method": "r²SCAN", "program": "dft", "energy_above_hull_meV_per_atom": 98, "magnetic_order": "antiferromagnetic"}, "notes_on_the_results": {"notes": ["The plasma frequency is 2.90 eV along b, 1.71 at 20° from [101] and 1.27 at 5° from [10−1], with a root mean square of 2.08. On their own k-mesh, these sums have 0.59 states per eV and atom at the Fermi level.", "The resistivity times λ is 16.0 × 10⁻¹⁶ Ω m² along b, 43.8 at 12° from [101] and 64.0 at 3° from [10−1], with a harmonic mean of 29.8."]}, "run_times": {"this_property": ["r²SCAN single point with band energies, 11 runs (18 atoms, 288 k-points, spin-polarised): from 58 s (bands at 64 k-points) to 2.5 min (bands at 214 k-points) on 16 vCPUs (AMD EPYC), summing to 19 min.", "BoltzTraP2, band interpolation and Boltzmann transport, 4 runs (18 atoms): from 6 s (20 bands, 64 irreducible k-points) to 13 s (22 bands, 1,326 irreducible k-points) on 4 vCPUs (AMD EPYC), summing to 31 s.", "Together these used 5.1 vCPU-hours."]}}